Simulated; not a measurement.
{"material": "Ge/Si₀.₇₈₁₂₅Ge₀.₂₁₈₇₅ on Si₀.₂₅Ge₀.₇₅(001)", "family": "junctions of silicon, germanium and tin", "design": {"substrate": "Si0.25Ge0.75", "face": "001", "first": "Ge", "second": "Si0.78125Ge0.21875"}, "junction": "Ge/Si₀.₇₈₁₂₅Ge₀.₂₁₈₇₅ on Si₀.₂₅Ge₀.₇₅(001)", "substrate": "Si0.25Ge0.75", "face": "001", "method": "VASP. Each layer is strained to the substrate's lattice and relaxed in r²SCAN+rVV10. Its band edges are HSE06's, plus the shift that spin–orbit coupling gives the valence edge in r²SCAN. A superlattice of the two, relaxed in r²SCAN, lines them up. An alloy's conduction edge is the centre of its lowest unfolded valley. Its valence edge comes from the centre of its cell's three top levels, split again by the standard three-band formula, with its parents' calculated splitting under this strain and the cell's own strength of spin–orbit coupling.", "check_against_measurements": {"summary": "Against 19 measured junctions on (001), the barrier for holes missed by 0.10 eV on average, which passed narrowly. Most were measured by only one laboratory each, 17 have pure silicon as one side, and only three differ in tin, by up to 10%. The four barriers for electrons all join silicon to alloys with at most 35% germanium, so those in germanium-rich or tin alloys are unchecked, as are junctions of germanium with its tin alloys, the (110) face and the gaps.", "properties": {"barrier for holes": {"bar": "met", "least_change_taken_as_resolved": "0.2 eV"}, "barrier for electrons": {"bar": "missed, with only four measured junctions against the six needed, though those were 0.05 eV off on average", "least_change_taken_as_resolved": "0.2 eV"}}}, "limits": "The atoms are at rest and the interfaces abrupt. Each layer is taken as coherent and uniform, whether or not it could be grown so. This method's gaps are mostly too small, by up to about 0.3 eV in cubic III–V compounds, 0.5 in cubic II–VI ones and 0.9 in ZnO, so it can close a narrow gap that is really open. Against the centre of the top levels in cells of 256 atoms, in r²SCAN without spin–orbit coupling, an alloy's valence edge was mostly within 0.04 eV, but up to 0.12 too low in alloys of very unlike anions, whose highest, partly localised level lay up to 0.18 above it. The small cell also mixes the valleys, so the conduction edge can lie 0.3 eV above the cell's lowest level, and is then uncertain by about 0.1.", "definition": "A barrier is the step in energy that a carrier meets in passing from the first layer into the second, as the mean of the superlattice's two interfaces. For electrons it is the second layer's conduction edge less the first's, and for holes the first layer's valence edge less the second's.", "barriers_eV": {"HSE06": {"electrons": -0.549, "holes": 0.461}, "HSE06 with spin–orbit coupling": {"electrons": -0.549, "holes": 0.55}}, "alignment_as_calculated": "of type II, with electrons in the second layer and holes in the first, whose edges lie 0.15 eV apart (within the method's error of touching)", "first_layer": {"material": "Ge", "cell": "four atoms", "unstrained_a_by_Vegards_law_A": 5.65, "mean_strain_in_plane_percent": -0.96, "strain_along_growth_axis_percent": 0.76, "mean_tensile_stress_in_plane_GPa": -1.5, "mean_bond_lengths_A": {"Ge–Ge": 2.437}, "band_gap_eV": {"HSE06": 0.8, "HSE06 with spin–orbit coupling": 0.704}, "HSE06_valleys_above_conduction_edge_eV": {"L": [0.0, 0.0, 0.0, 0.0], "Δ": [0.13, 0.13, 0.3], "Γ": [0.17], "X": [0.34, 0.34, 0.48]}, "r2SCAN_splitting_of_top_two_valence_bands_eV": 0.078, "structure_before_relaxing": {"cell_A": [[3.957, 0.0, 0.0], [0.0, 3.957, 0.0], [0.0, 0.0, 5.701]], "symbols": ["Ge", "Ge", "Ge", "Ge"], "positions_A": [[0.0, 0.0, 0.713], [1.978, 0.0, 2.138], [1.978, 1.978, 3.563], [0.0, 1.978, 4.989]]}, "structure_after_relaxing": {"cell_A": [[3.957, 0.0, 0.0], [0.0, 3.957, 0.0], [0.0, 0.0, 5.693]], "symbols": ["Ge", "Ge", "Ge", "Ge"], "positions_A": [[0.0, -0.0, 0.712], [1.978, 0.0, 2.135], [1.978, 1.978, 3.558], [-0.0, 1.978, 4.981]]}}, "second_layer": {"material": "Si0.78125Ge0.21875", "cell": "one special quasirandom structure of 32 atoms", "unstrained_a_by_Vegards_law_A": 5.48, "mean_strain_in_plane_percent": 2.12, "strain_along_growth_axis_percent": -1.79, "mean_tensile_stress_in_plane_GPa": 3.7, "mean_bond_lengths_A": {"Ge–Ge": 2.454, "Si–Ge": 2.411, "Si–Si": 2.378}, "band_gap_eV": {"HSE06": 0.712, "HSE06 with spin–orbit coupling": 0.705}, "HSE06_valleys_above_conduction_edge_eV": {"Δ": [0.36, 0.36, 0.0], "X": [0.45, 0.46, 0.14], "L": [0.85, 0.85, 0.85, 0.86], "Γ": [2.2]}, "splitting_of_top_two_valence_bands_from_its_parents_under_this_strain_eV": 0.243, "small_cells_own_highest_level_above_the_valence_edge_eV": 0.002, "structure_before_relaxing": {"cell_A": [[7.914, 0.0, 0.0], [0.0, 7.914, 0.0], [0.0, 0.0, 10.746]], "symbols": ["Si", "Si", "Si", "Si", "Si", "Si", "Si", "Si", "Si", "Si", "Ge", "Si", "Si", "Si", "Ge", "Si", "Si", "Si", "Si", "Si", "Si", "Si", "Si", "Ge", "Ge", "Si", "Si", "Si", "Ge", "Ge", "Ge", "Si"], "positions_A": [[0.0, 0.0, 0.672], [1.978, 0.0, 2.015], [1.978, 1.978, 3.358], [0.0, 1.978, 4.702], [0.0, 0.0, 6.045], [1.978, 0.0, 7.388], [1.978, 1.978, 8.731], [0.0, 1.978, 10.075], [0.0, 3.957, 0.672], [1.978, 3.957, 2.015], [1.978, 5.935, 3.358], [0.0, 5.935, 4.702], [0.0, 3.957, 6.045], [1.978, 3.957, 7.388], [1.978, 5.935, 8.731], [0.0, 5.935, 10.075], [3.957, 0.0, 0.672], [5.935, 0.0, 2.015], [5.935, 1.978, 3.358], [3.957, 1.978, 4.702], [3.957, 0.0, 6.045], [5.935, 0.0, 7.388], [5.935, 1.978, 8.731], [3.957, 1.978, 10.075], [3.957, 3.957, 0.672], [5.935, 3.957, 2.015], [5.935, 5.935, 3.358], [3.957, 5.935, 4.702], [3.957, 3.957, 6.045], [5.935, 3.957, 7.388], [5.935, 5.935, 8.731], [3.957, 5.935, 10.075]]}, "structure_after_relaxing": {"cell_A": [[7.914, 0.0, 0.0], [0.0, 7.914, 0.0], [0.0, 0.0, 10.763]], "symbols": ["Si", "Si", "Si", "Si", "Si", "Si", "Si", "Si", "Si", "Si", "Ge", "Si", "Si", "Si", "Ge", "Si", "Si", "Si", "Si", "Si", "Si", "Si", "Si", "Ge", "Ge", "Si", "Si", "Si", "Ge", "Ge", "Ge", "Si"], "positions_A": [[0.001, 0.008, 0.683], [1.971, 0.024, 2.003], [1.973, 1.968, 3.356], [0.004, 1.971, 4.697], [-0.003, 0.007, 6.044], [1.97, 0.022, 7.369], [1.946, 1.971, 8.723], [-0.001, 1.969, 10.095], [-0.003, 3.947, 0.679], [1.952, 3.933, 2.028], [1.968, 5.946, 3.364], [-0.021, 5.943, 4.73], [0.021, 3.951, 6.026], [1.949, 3.936, 7.395], [1.97, 5.944, 8.746], [0.004, 5.943, 10.141], [3.956, -0.014, 0.701], [5.943, -0.0, 2.024], [5.942, 1.972, 3.362], [3.955, 1.951, 4.673], [3.96, 0.012, 6.048], [5.944, 0.026, 7.376], [5.967, 1.946, 8.745], [3.957, 1.949, 10.067], [3.961, 3.973, 0.697], [5.963, 3.956, 2.048], [5.946, 5.941, 3.372], [3.978, 5.962, 4.706], [3.934, 3.946, 6.03], [5.964, 3.931, 7.402], [5.943, 5.969, 8.769], [3.952, 5.964, 10.116]]}}, "superlattice_before_relaxing": {"cell_A": [[7.914, 0.0, 0.0], [0.0, 7.914, 0.0], [0.0, 0.0, 33.224]], "symbols": ["Ge", "Ge", "Ge", "Ge", "Ge", "Ge", "Ge", "Ge", "Ge", "Ge", "Ge", "Ge", "Ge", "Ge", "Ge", "Ge", "Ge", "Ge", "Ge", "Ge", "Ge", "Ge", "Ge", "Ge", "Ge", "Ge", "Ge", "Ge", "Ge", "Ge", "Ge", "Ge", "Ge", "Ge", "Ge", "Ge", "Ge", "Ge", "Ge", "Ge", "Ge", "Ge", "Ge", "Ge", "Ge", "Ge", "Ge", "Ge", "Si", "Si", "Si", "Si", "Si", "Si", "Si", "Si", "Si", "Si", "Ge", "Si", "Si", "Si", "Ge", "Si", "Si", "Si", "Si", "Si", "Si", "Si", "Si", "Ge", "Ge", "Si", "Si", "Si", "Ge", "Ge", "Ge", "Si", "Si", "Si", "Si", "Si", "Si", "Si", "Ge", "Si", "Si", "Si", "Si", "Si", "Ge", "Si", "Si", "Si"], "positions_A": [[0.0, 0.0, 0.712], [1.978, 0.0, 2.135], [1.978, 1.978, 3.558], [0.0, 1.978, 4.981], [0.0, 0.0, 6.404], [1.978, 0.0, 7.828], [1.978, 1.978, 9.251], [0.0, 1.978, 10.674], [0.0, 0.0, 12.097], [1.978, 0.0, 13.52], [1.978, 1.978, 14.944], [0.0, 1.978, 16.367], [0.0, 3.957, 0.712], [1.978, 3.957, 2.135], [1.978, 5.935, 3.558], [0.0, 5.935, 4.981], [0.0, 3.957, 6.404], [1.978, 3.957, 7.828], [1.978, 5.935, 9.251], [0.0, 5.935, 10.674], [0.0, 3.957, 12.097], [1.978, 3.957, 13.52], [1.978, 5.935, 14.944], [0.0, 5.935, 16.367], [3.957, 0.0, 0.712], [5.935, 0.0, 2.135], [5.935, 1.978, 3.558], [3.957, 1.978, 4.981], [3.957, 0.0, 6.404], [5.935, 0.0, 7.828], [5.935, 1.978, 9.251], [3.957, 1.978, 10.674], [3.957, 0.0, 12.097], [5.935, 0.0, 13.52], [5.935, 1.978, 14.944], [3.957, 1.978, 16.367], [3.957, 3.957, 0.712], [5.935, 3.957, 2.135], [5.935, 5.935, 3.558], [3.957, 5.935, 4.981], [3.957, 3.957, 6.404], [5.935, 3.957, 7.828], [5.935, 5.935, 9.251], [3.957, 5.935, 10.674], [3.957, 3.957, 12.097], [5.935, 3.957, 13.52], [5.935, 5.935, 14.944], [3.957, 5.935, 16.367], [0.001, 0.008, 17.762], [1.971, 0.024, 19.081], [1.973, 1.968, 20.434], [0.004, 1.971, 21.776], [7.911, 0.007, 23.122], [1.97, 0.022, 24.448], [1.946, 1.971, 25.801], [7.913, 1.969, 27.173], [7.911, 3.947, 17.758], [1.952, 3.933, 19.106], [1.968, 5.946, 20.443], [7.893, 5.943, 21.809], [0.021, 3.951, 23.104], [1.949, 3.936, 24.473], [1.97, 5.944, 25.825], [0.004, 5.943, 27.22], [3.956, 7.9, 17.78], [5.943, 7.913, 19.102], [5.942, 1.972, 20.441], [3.955, 1.951, 21.751], [3.96, 0.012, 23.126], [5.944, 0.026, 24.454], [5.967, 1.946, 25.823], [3.957, 1.949, 27.146], [3.961, 3.973, 17.776], [5.963, 3.956, 19.127], [5.946, 5.941, 20.45], [3.978, 5.962, 21.784], [3.934, 3.946, 23.108], [5.964, 3.931, 24.481], [5.943, 5.969, 25.847], [3.952, 5.964, 27.194], [0.001, 0.008, 28.525], [1.971, 0.024, 29.845], [1.973, 1.968, 31.198], [0.004, 1.971, 32.539], [7.911, 3.947, 28.521], [1.952, 3.933, 29.87], [1.968, 5.946, 31.206], [7.893, 5.943, 32.572], [3.956, 7.9, 28.543], [5.943, 7.913, 29.866], [5.942, 1.972, 31.204], [3.955, 1.951, 32.515], [3.961, 3.973, 28.539], [5.963, 3.956, 29.89], [5.946, 5.941, 31.214], [3.978, 5.962, 32.548]]}, "superlattice_after_relaxing": {"cell_A": [[7.914, 0.0, 0.0], [0.0, 7.914, 0.0], [0.0, 0.0, 33.224]], "symbols": ["Ge", "Ge", "Ge", "Ge", "Ge", "Ge", "Ge", "Ge", "Ge", "Ge", "Ge", "Ge", "Ge", "Ge", "Ge", "Ge", "Ge", "Ge", "Ge", "Ge", "Ge", "Ge", "Ge", "Ge", "Ge", "Ge", "Ge", "Ge", "Ge", "Ge", "Ge", "Ge", "Ge", "Ge", "Ge", "Ge", "Ge", "Ge", "Ge", "Ge", "Ge", "Ge", "Ge", "Ge", "Ge", "Ge", "Ge", "Ge", "Si", "Si", "Si", "Si", "Si", "Si", "Si", "Si", "Si", "Si", "Ge", "Si", "Si", "Si", "Ge", "Si", "Si", "Si", "Si", "Si", "Si", "Si", "Si", "Ge", "Ge", "Si", "Si", "Si", "Ge", "Ge", "Ge", "Si", "Si", "Si", "Si", "Si", "Si", "Si", "Ge", "Si", "Si", "Si", "Si", "Si", "Ge", "Si", "Si", "Si"], "positions_A": [[-0.005, 0.005, 0.697], [1.981, 0.0, 2.117], [1.98, 1.979, 3.543], [0.002, 1.977, 4.973], [0.001, -0.001, 6.399], [1.979, -0.001, 7.826], [1.979, 1.979, 9.252], [0.0, 1.98, 10.678], [0.001, -0.001, 12.1], [1.975, 0.001, 13.531], [1.975, 1.976, 14.961], [-0.006, 1.981, 16.392], [-0.005, 3.951, 0.689], [1.98, 3.956, 2.113], [1.98, 5.934, 3.542], [0.0, 5.936, 4.97], [0.001, 3.957, 6.398], [1.979, 3.957, 7.825], [1.979, 5.935, 9.252], [0.001, 5.934, 10.676], [0.001, 3.958, 12.106], [1.978, 3.957, 13.536], [1.974, 5.939, 14.96], [-0.0, 5.933, 16.4], [3.962, 0.002, 0.683], [5.933, 0.006, 2.125], [5.934, 1.979, 3.552], [3.955, 1.978, 4.975], [3.956, -0.001, 6.399], [5.936, -0.0, 7.825], [5.935, 1.978, 9.252], [3.957, 1.979, 10.679], [3.957, -0.001, 12.106], [5.94, -0.001, 13.527], [5.939, 1.976, 14.951], [3.964, 1.957, 16.374], [3.962, 3.954, 0.684], [5.933, 3.951, 2.121], [5.935, 5.934, 3.543], [3.957, 5.935, 4.972], [3.956, 3.957, 6.399], [5.936, 3.957, 7.824], [5.935, 5.935, 9.252], [3.957, 5.935, 10.679], [3.957, 3.957, 12.107], [5.936, 3.958, 13.532], [5.941, 5.939, 14.958], [3.958, 5.961, 16.379], [-0.006, 0.004, 17.762], [1.973, 0.024, 19.066], [1.972, 1.965, 20.429], [0.004, 1.971, 21.773], [7.911, 0.008, 23.12], [1.97, 0.023, 24.446], [1.944, 1.97, 25.801], [7.914, 1.967, 27.176], [7.91, 3.953, 17.776], [1.953, 3.935, 19.109], [1.97, 5.951, 20.44], [7.894, 5.944, 21.806], [0.022, 3.951, 23.101], [1.948, 3.936, 24.472], [1.969, 5.944, 25.825], [0.005, 5.944, 27.226], [3.963, 7.918, 17.771], [5.942, 7.913, 19.1], [5.943, 1.97, 20.44], [3.954, 1.949, 21.747], [3.96, 0.013, 23.126], [5.944, 0.026, 24.453], [5.968, 1.945, 25.825], [3.955, 1.947, 27.146], [3.963, 3.957, 17.78], [5.963, 3.958, 19.133], [5.944, 5.944, 20.451], [3.977, 5.965, 21.785], [3.933, 3.945, 23.105], [5.965, 3.931, 24.48], [5.943, 5.971, 25.85], [3.951, 5.965, 27.198], [0.002, 0.01, 28.535], [1.973, 0.025, 29.859], [1.975, 1.976, 31.212], [-0.002, 1.973, 32.536], [7.911, 3.945, 28.522], [1.95, 3.93, 29.87], [1.968, 5.937, 31.213], [7.887, 5.94, 32.564], [3.954, 7.901, 28.549], [5.94, 7.915, 29.871], [5.939, 1.974, 31.209], [3.958, 1.977, 32.527], [3.96, 3.972, 28.541], [5.965, 3.954, 29.89], [5.944, 5.938, 31.21], [3.982, 5.935, 32.545]]}, "run_times": ["r²SCAN+rVV10 relaxation of a strained layer in VASP, 2 runs (4 to 32 atoms): 183 to 1,040 s each on 16 vCPUs (AMD EPYC, Intel Xeon).", "r²SCAN and HSE06 levels of a strained layer in VASP, 2 runs (4 to 32 atoms): 183 to 1,005 s each on 16 vCPUs (AMD EPYC, Intel Xeon).", "r²SCAN levels of a strained layer, without and with spin–orbit coupling, in VASP, 2 runs (4 to 32 atoms): 90 to 314 s each on 16 vCPUs (AMD EPYC).", "r²SCAN relaxation of the superlattice in VASP (96 atoms): 781 s on 60 vCPUs (AMD EPYC)."]}